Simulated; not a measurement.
{"material": "amorphous Ta₀.₈Ti₀.₂O₂.₀₆N₀.₂₃ on 4H-SiC", "family": "amorphous insulators on GaN and silicon carbide", "design": {"channel": "4H-SiC", "host": "Ta", "guest": "Ti", "share": 0.2, "nitrogen": 0.1}, "what": "one cell of amorphous Ta₀.₈Ti₀.₂O₂.₀₆N₀.₂₃", "formula": "Ta24Ti6N6O63", "method": "Quenched from the melt with the learned potential PET-MAD, which also gave the vibrations, and relaxed with its cell in r²SCAN (our DFT code). The gap with vibrations is from one snapshot, so its difference from the gap at rest is noisy. A gap is at Γ. It passes over one filled level for every 20 anions, and up to as many empty ones that are spread over fewer than ten atoms. The optical permittivity is from r²SCAN in VASP.", "check_against_measurements": {"summary": "Barriers for holes were compared with 18 photoemission values from three groups, mostly of simple oxides on GaN. A change of insulator within one group's values was 0.63 eV off, against 1.03 eV for predicting no change, but among the metal oxides alone it was hardly better than predicting no change. Barriers for electrons failed the same check (1.6 eV off, no better than no change), and oxynitrides, the interface's own dipole and the other properties are unchecked.", "properties": {"barrier for holes": {"bar": "missed, with an error in a change of 0.63 eV, where 0.5 was allowed and predicting no change gives 1.03", "least_change_taken_as_resolved": "0.65 eV"}}, "failed": {"barrier for electrons": "an error in a change of 1.63 eV, against a bar of 0.50 and 1.60 for predicting no change"}}, "known_limit": "Against 12 measured cases on GaN and SiC, ten of this method's conduction edges were within about 0.8 eV, as often high as low. MgO's was about 3 eV too low, and that of an oxide of Al and Ti 1.5 eV too high. So a change in the barrier for electrons between insulators was no better than predicting none.", "caveats": ["By our own rule, a cell is partly crystallised if its cations' strongest Bragg peak is over half a perfect crystal's. Glassy ones have 0.15 to 0.4 of it, and some lie between.", "The hybrid's gaps of these glasses can miss those of real films by about 2 eV either way. Silica's is 9.9 eV against a measured 8.9 (Afanas'ev and Stesmans, 2000), and MgO's barriers on GaN are 2.3 eV for holes and 0.1 for electrons, against a measured 1.2 and 2.8 (Supardan and colleagues, 2019)."], "quench_ps": 13.8, "partly_crystallised": false, "density_g_cm3": 5.894, "optical_permittivity_zz": 3.888, "gap_ev": {"r2scan": 3.399, "hse06": 4.203, "dielectric_dependent_pbe0": 5.021, "dielectric_dependent_pbe0_with_vibrations": 5.068}, "cations": {"Ta": {"anions_around": 5.292, "median_bond_angstrom": 1.929}, "Ti": {"anions_around": 4.667, "median_bond_angstrom": 1.841}}, "largest_force_left_ev_angstrom": 0.033, "structure_from_learned_potential": {"lattice_angstrom": [[11.708, 0.0, 0.0], [0.0, 11.708, 0.0], [0.0, 0.0, 11.708]], "sites_fractional": [["Ta", 0.0875, 0.9643, 0.9615], ["Ta", 0.4991, 0.9342, 0.7081], ["Ta", 0.6931, 0.9227, 0.19], ["Ti", 0.4849, 0.8335, 0.9522], ["Ti", 0.7594, 0.5358, 0.495], ["O", 0.1349, 0.1383, 0.739], ["O", 0.3142, 0.2586, 0.6704], ["Ta", 0.4317, 0.3526, 0.638], ["O", 0.3621, 0.6958, 0.4629], ["O", 0.3853, 0.823, 0.7763], ["O", 0.6039, 0.8252, 0.7868], ["O", 0.6262, 0.0337, 0.6905], ["O", 0.8115, 0.0279, 0.2446], ["Ta", 0.964, 0.6499, 0.4037], ["O", 0.1786, 0.1252, 0.2948], ["O", 0.6139, 0.8979, 0.3272], ["O", 0.3819, 0.4742, 0.7624], ["O", 0.2047, 0.9036, 0.2483], ["O", 0.8183, 0.6366, 0.0264], ["O", 0.9316, 0.2351, 0.2497], ["O", 0.9605, 0.2688, 0.8922], ["O", 0.4852, 0.6746, 0.8974], ["Ta", 0.114, 0.6873, 0.8346], ["O", 0.0227, 0.0982, 0.0335], ["Ta", 0.4867, 0.8261, 0.3987], ["N", 0.5943, 0.8853, 0.0577], ["Ti", 0.2197, 0.7143, 0.523], ["Ta", 0.3133, 0.4179, 0.9043], ["O", 0.1631, 0.4008, 0.8477], ["O", 0.4928, 0.9899, 0.8889], ["O", 0.0256, 0.6583, 0.9624], ["O", 0.5608, 0.3305, 0.7377], ["O", 0.2547, 0.6032, 0.8835], ["O", 0.6071, 0.4668, 0.4499], ["N", 0.3996, 0.5015, 0.2925], ["Ti", 0.2841, 0.7962, 0.1708], ["Ta", 0.2283, 0.9893, 0.3867], ["O", 0.821, 0.8956, 0.6493], ["O", 0.152, 0.8319, 0.866], ["O", 0.2861, 0.4468, 0.0597], ["Ta", 0.6095, 0.3711, 0.8886], ["O", 0.1195, 0.6228, 0.4458], ["O", 0.3807, 0.4665, 0.5355], ["O", 0.2344, 0.0398, 0.9214], ["Ta", 0.8059, 0.5475, 0.8963], ["Ta", 0.2608, 0.4988, 0.208], ["Ta", 0.2812, 0.1331, 0.7995], ["O", 0.9117, 0.5826, 0.5528], ["Ta", 0.8946, 0.1277, 0.9342], ["O", 0.9691, 0.9886, 0.8596], ["O", 0.8122, 0.1942, 0.0571], ["Ta", 0.465, 0.5536, 0.4249], ["O", 0.8042, 0.6958, 0.7925], ["O", 0.7843, 0.3823, 0.5295], ["O", 0.382, 0.9718, 0.3967], ["O", 0.3761, 0.0444, 0.7066], ["O", 0.5002, 0.8721, 0.5603], ["Ti", 0.0202, 0.3694, 0.797], ["Ta", 0.3774, 0.6588, 0.7762], ["O", 0.3526, 0.8294, 0.0341], ["N", 0.6585, 0.5282, 0.8167], ["N", 0.7167, 0.6665, 0.5908], ["O", 0.8085, 0.8151, 0.1599], ["O", 0.2324, 0.6787, 0.679], ["O", 0.8234, 0.5714, 0.3601], ["Ta", 0.6693, 0.2892, 0.4663], ["O", 0.4082, 0.7912, 0.26], ["Ta", 0.6388, 0.6712, 0.7359], ["O", 0.9348, 0.4991, 0.8113], ["O", 0.185, 0.8565, 0.4798], ["O", 0.4923, 0.6393, 0.6622], ["O", 0.3355, 0.2573, 0.8926], ["O", 0.6946, 0.2592, 0.3134], ["N", 0.1482, 0.395, 0.2587], ["O", 0.9392, 0.0818, 0.5776], ["O", 0.6008, 0.2095, 0.9346], ["O", 0.7564, 0.4039, 0.9607], ["O", 0.8235, 0.1446, 0.7722], ["Ta", 0.9407, 0.7338, 0.1006], ["Ta", 0.0663, 0.1699, 0.5894], ["Ta", 0.0822, 0.2547, 0.2994], ["O", 0.6353, 0.0841, 0.1442], ["O", 0.5163, 0.2719, 0.5216], ["O", 0.4822, 0.4229, 0.9599], ["O", 0.7588, 0.0157, 0.9388], ["O", 0.7278, 0.1527, 0.5285], ["N", 0.0392, 0.8558, 0.0722], ["O", 0.9896, 0.675, 0.2414], ["Ta", 0.8676, 0.7392, 0.6357], ["Ta", 0.6148, 0.0542, 0.9833], ["O", 0.1802, 0.0814, 0.5161], ["Ta", 0.7843, 0.0571, 0.6501], ["O", 0.0112, 0.7172, 0.7109], ["Ti", 0.7898, 0.1751, 0.2089], ["O", 0.0627, 0.265, 0.4542], ["O", 0.9248, 0.7844, 0.4735], ["O", 0.5658, 0.6858, 0.3997], ["O", 0.0213, 0.3148, 0.6566], ["O", 0.22, 0.653, 0.1846]]}, "structure_after_r2scan": {"lattice_angstrom": [[11.832, 0.005, -0.027], [0.005, 11.608, -0.202], [-0.027, -0.202, 11.741]], "sites_fractional": [["Ta", 0.0871, 0.9684, 0.9613], ["Ta", 0.5009, 0.9348, 0.7098], ["Ta", 0.6897, 0.9267, 0.1906], ["Ti", 0.4786, 0.8383, 0.9552], ["Ti", 0.7643, 0.5316, 0.4927], ["O", 0.1297, 0.1451, 0.7377], ["O", 0.3106, 0.2546, 0.6614], ["Ta", 0.4272, 0.3497, 0.634], ["O", 0.3636, 0.692, 0.462], ["O", 0.3863, 0.8239, 0.7734], ["O", 0.6018, 0.8226, 0.7869], ["O", 0.6285, 0.032, 0.6959], ["O", 0.8089, 0.0315, 0.2507], ["Ta", 0.9664, 0.6495, 0.4012], ["O", 0.1856, 0.1218, 0.2999], ["O", 0.611, 0.8975, 0.3258], ["O", 0.3792, 0.4736, 0.7578], ["O", 0.2019, 0.8952, 0.2535], ["O", 0.8211, 0.6386, 0.0248], ["O", 0.9377, 0.2345, 0.2536], ["O", 0.9602, 0.272, 0.8976], ["O", 0.474, 0.6781, 0.9018], ["Ta", 0.1131, 0.6839, 0.8364], ["O", 0.0233, 0.1044, 0.0354], ["Ta", 0.488, 0.8242, 0.3981], ["N", 0.5912, 0.8879, 0.0576], ["Ti", 0.2222, 0.7097, 0.5227], ["Ta", 0.3121, 0.4231, 0.9022], ["O", 0.1638, 0.3991, 0.8423], ["O", 0.4948, 0.9917, 0.8911], ["O", 0.0297, 0.6612, 0.9661], ["O", 0.5567, 0.3291, 0.7339], ["O", 0.2556, 0.602, 0.8823], ["O", 0.61, 0.4646, 0.4484], ["N", 0.4035, 0.4958, 0.2896], ["Ti", 0.2853, 0.7927, 0.1714], ["Ta", 0.23, 0.9855, 0.3906], ["O", 0.8212, 0.8948, 0.6508], ["O", 0.1532, 0.8294, 0.8712], ["O", 0.2825, 0.438, 0.0593], ["Ta", 0.6059, 0.3748, 0.8834], ["O", 0.1205, 0.6196, 0.4425], ["O", 0.3825, 0.4629, 0.5311], ["O", 0.2313, 0.0448, 0.915], ["Ta", 0.8064, 0.5496, 0.8928], ["Ta", 0.2636, 0.4946, 0.2086], ["Ta", 0.2773, 0.1349, 0.7947], ["O", 0.9151, 0.5841, 0.5515], ["Ta", 0.8948, 0.1307, 0.9365], ["O", 0.9698, 0.9892, 0.8601], ["O", 0.8131, 0.1969, 0.0611], ["Ta", 0.4675, 0.5496, 0.4239], ["O", 0.8038, 0.6938, 0.7898], ["O", 0.7809, 0.3813, 0.538], ["O", 0.3821, 0.9706, 0.4013], ["O", 0.378, 0.0438, 0.7074], ["O", 0.5032, 0.8708, 0.5607], ["Ti", 0.0197, 0.3673, 0.7992], ["Ta", 0.3767, 0.6592, 0.7735], ["O", 0.347, 0.8373, 0.0374], ["N", 0.6563, 0.5308, 0.815], ["N", 0.7189, 0.6641, 0.5877], ["O", 0.8067, 0.822, 0.1562], ["O", 0.2323, 0.6761, 0.6792], ["O", 0.8309, 0.5632, 0.3581], ["Ta", 0.6671, 0.2874, 0.4696], ["O", 0.4088, 0.7874, 0.2592], ["Ta", 0.6397, 0.67, 0.7311], ["O", 0.9394, 0.5014, 0.8142], ["O", 0.1895, 0.8521, 0.4836], ["O", 0.4935, 0.6348, 0.662], ["O", 0.3349, 0.26, 0.8866], ["O", 0.6983, 0.2592, 0.3173], ["N", 0.1544, 0.3927, 0.264], ["O", 0.9351, 0.0811, 0.574], ["O", 0.6012, 0.2146, 0.9348], ["O", 0.7546, 0.4067, 0.9519], ["O", 0.8245, 0.145, 0.7746], ["Ta", 0.9406, 0.7402, 0.1013], ["Ta", 0.0607, 0.1707, 0.5884], ["Ta", 0.0887, 0.2514, 0.3014], ["O", 0.6383, 0.0869, 0.1444], ["O", 0.5145, 0.2686, 0.5173], ["O", 0.4794, 0.4297, 0.9544], ["O", 0.7583, 0.0179, 0.9369], ["O", 0.7236, 0.1504, 0.532], ["N", 0.035, 0.8643, 0.0719], ["O", 0.9886, 0.6855, 0.2424], ["Ta", 0.8703, 0.7366, 0.6358], ["Ta", 0.6172, 0.0606, 0.9827], ["O", 0.1751, 0.0771, 0.519], ["Ta", 0.7838, 0.0566, 0.6506], ["O", 0.0103, 0.7187, 0.7154], ["Ti", 0.796, 0.1781, 0.2141], ["O", 0.0693, 0.2658, 0.4559], ["O", 0.9267, 0.7843, 0.4763], ["O", 0.565, 0.6833, 0.3968], ["O", 0.0076, 0.3148, 0.6571], ["O", 0.2219, 0.6484, 0.1841]]}, "run_times": ["r²SCAN and HSE06 on the channel's crystal in our DFT code (8 atoms): 8 s on 16 vCPUs (Intel Xeon).", "melt, quench and vibrations of the glass with PET-MAD, 6 runs (99 atoms): 1,449 to 2,530 s each on 4 vCPUs (AMD EPYC, Intel Xeon).", "r²SCAN relaxation of the glass in our DFT code, 6 runs (99 atoms): 272 to 1,160 s each on 16 vCPUs (AMD EPYC, Intel Xeon).", "levels of the glass in our DFT code, once with HSE06 and twice with dielectric-dependent PBE0, 6 runs (99 atoms): 320 to 517 s each on 16 vCPUs (AMD EPYC, Intel Xeon).", "melt and quench of the insulator on the channel with PET-MAD, 10 runs (278 atoms): 776 to 1,939 s each on 16 vCPUs (AMD EPYC, Intel Xeon).", "r²SCAN relaxation of the stack in our DFT code, 10 runs (374 atoms): 213 to 686 s each on 16 vCPUs (AMD EPYC, Intel Xeon)."]}